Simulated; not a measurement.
{"formula": "CaLa7Y4", "space_group": "P-1", "property": "orbital make-up of the electronic states", "method": {"name": "r²SCAN, with Löwdin's projections of the states", "program": "our DFT code", "known_error": "In our tests on 61 crystals, our DFT code and VASP agreed within 0.05 eV on a centre and 1 point on a share nine times in ten, but another choice of orbitals often changes a share by 10 to 60% of itself, and typically moves a centre by 0.1 eV, or by 0.3 for an early metal's d and 0.7 for a metal's p."}, "notes": ["Our DFT code projects the states on free atoms' orbitals, made orthogonal by Löwdin's method, and our own script averages over energy, so counts and shares are approximate.", "A shell's centre is the mean energy of the middle 80% of its filled states, over all its element's atoms, and its marks are the means around their 10% and 90% points. Its count includes its share of the bonds, so a formally empty shell has one too.", "Energies are from the Fermi level, and states are counted down to −12 eV, or −17 for La 5d and Y 4d. A shell may have gaps between its marks, so its centre is a mean and needn't be a level. Weight in a distant band can pull a mark far out, and the centre too.", "Densities of states are of both spins, and are converged to about 5%, except beside narrow peaks and in dips. Those at the Fermi level are averaged over about 0.1 eV, so beside a steep edge they take in its tail.", "The rest of the states lies in shells that aren't named, such as most elements' outer s, or in no orbital, as between the atoms. Most metals' empty p shells aren't projected on, so their neighbours' counts and shares take in part of that weight.", "The empty d shell of Ca is projected on for the shares, and not for the counts.", "The d shells of Ca, La and Y are wide enough to take in part of the neighbours' states, so their weight in the filled states and at the Fermi level can be too high.", "The f shell of La is empty in the free atom, so its count is mixed in from other states, and its weight in the filled states and at the Fermi level depends much on the projection.", "The remaining notes are on the crystal's structure and ground state.", "r²SCAN can give a metal moments that are too large, or that the real one lacks, and can choose the wrong order."], "structure": {"cell": {"a": 6.519, "b": 7.565, "c": 9.321, "alpha": 89.79, "beta": 76.49, "gamma": 89.72}, "sites": [["Ca", "1a", 0, 0, 0], ["La", "1c", 0, 0.5, 0], ["La", "2i", 0.2302, 1.0002, 0.3425], ["La", "2i", 0.285, 0.2533, 0.6614], ["La", "2i", 0.5029, 0.2584, 0.0053], ["Y", "2i", 0.2241, 0.5007, 0.3349], ["Y", "2i", 0.2789, 0.7379, 0.664]], "relaxed_in": "r²SCAN", "starting_structure": "a calculated one from the Alexandria database"}, "values": {"filled_shells": {"La 5d": {"electrons_per_atom": 2.4, "centre_eV": -0.94, "lower_mark_eV": -1.8, "upper_mark_eV": -0.2}, "La 4f": {"electrons_per_atom": 0.1, "centre_eV": -0.62, "lower_mark_eV": -1.4, "upper_mark_eV": -0.1}, "Y 4d": {"electrons_per_atom": 1.8, "centre_eV": -0.85, "lower_mark_eV": -1.7, "upper_mark_eV": -0.2}}, "states_at_the_fermi_level_per_eV_per_atom": 1.05, "mean_states_per_eV_per_atom_in_ranges_from_the_fermi_level": {"−1.5 to 0 eV": 1.37, "−0.3 to 0 eV": 1.14, "0 to 0.3 eV": 1.06, "0 to 1.5 eV": 1.67}, "shares_at_the_fermi_level_percent": {"La 5d": 51, "Y 4d": 30, "La 4f": 5, "Ca 3d": 3, "the rest": 11}, "states_at_the_fermi_level_per_eV_per_atom_of_its_element": {"Ca 3d": 0.32, "La 5d": 0.93, "La 4f": 0.098, "Y 4d": 0.94}}, "ground_state": {"method": "r²SCAN", "program": "our DFT code", "energy_above_hull_meV_per_atom": 22, "magnetic_order": "antiferromagnetic"}, "notes_on_the_results": {"notes": ["Within 1.5 eV of the Fermi level the density of states, per eV and atom and averaged over about 0.1 eV, is highest (2.37) at the upper end of that range. Within 1.5 eV of the Fermi level it is lowest (1.02) at the lower end of that range."]}, "run_times": {"this_property": ["Our DFT code, r²SCAN single point with density of states, with its SCF unconverged, 2 runs (12 atoms, 120 k-points, 792-point k-mesh for the density of states, spin-polarised): 17 to 18 min each on 16 vCPUs (AMD EPYC).", "Our DFT code, r²SCAN single point with density of states, 2 runs (12 atoms, 120 k-points, 792-point k-mesh for the density of states, spin-polarised): 12 min each on 32 vCPUs (AMD EPYC).", "Together these used 22 vCPU-hours.", "Of these, the runs added for the analysis of the shells (methods run: r²SCAN) used 11 vCPU-hours.", "Of these, the runs added for the analysis of the Fermi level (methods run: r²SCAN) used 11 vCPU-hours.", "A calculation may also rest on runs that weren't added for it."]}}